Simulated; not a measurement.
{"formula": "Ti8InBi2", "space_group": "C2/m", "property": "magnetic ground state among collinear orders", "method": {"name": "r²SCAN", "program": "dft", "known_error": "On metals with no moment on V to Ni or in an f shell in our tests, it told rightly whether a magnet has a net moment or is an antiferromagnet in 4 of 7, gave moments to 7 of 18 that have no magnetic order, and made weak magnets' moments several times too large. Its competing phases and elements may have used any of our builds. Put on one zero, their energies agreed within 0.13 meV per atom in nine of ten, but about one magnetic run in fifty ended in another state."}, "notes": ["The moments are spins alone, and a site's is that within a sphere whose radius is about 0.4 of its atom's shortest bond.", "A label such as Ti1 counts that element's sites, in the structure's order.", "The values with spin–orbit coupling rest on a further run, with no atom moved and the spins started along c. All the others leave it out.", "r²SCAN can give a metal moments that are too large, or that the real one lacks, and can choose the wrong order."], "caution": "Some of these results are doubtful; see the notes after them.", "values": {"magnetic_order": "antiferromagnetic", "kind_of_order_is_decided_in_this_method": true, "net_moment_μB_per_formula_unit": 0.0, "site_moments_μB": {"Ti1": [0.91, -0.91], "Ti2": [0.9, -0.9], "Ti3": [1.14, -1.14], "Ti4": [0.75, -0.75]}, "with_spin_orbit": {"sizes_of_spin_moments_μB": {"Ti": {"from": 0.75, "to": 1.13}}}, "without_it_on_the_same_k_points": {"sizes_of_spin_moments_μB": {"Ti": {"from": 0.75, "to": 1.13}}}, "list_of_orders": [{"order": "the ground state's order (spins opposed in all of the Ti3–Ti4 pairs at 2.77 Å, none at 2.79 Å, all of the Ti1–Ti1 pairs at 2.82 Å, none of the Ti1–Ti4 pairs at 2.83 Å and all of the Ti2–Ti3 pairs at 2.84 Å)", "energy_meV_per_magnetic_atom": -32}, {"order": "spins opposed in all of the Ti3–Ti4 pairs at 2.77 Å, none at 2.79 Å and all of the Ti2–Ti3 pairs at 2.84 Å (0.5 to 1.0 μB on only 3/4 of the Ti)", "energy_meV_per_magnetic_atom": -6.1}, {"order": "spins opposed in none of the Ti3–Ti4 pairs at 2.77 Å, none at 2.79 Å, all of the Ti1–Ti1 pairs at 2.82 Å, none of the Ti1–Ti4 pairs at 2.83 Å and none of the Ti2–Ti3 pairs at 2.84 Å (0.5 to 0.9 μB on Ti)", "energy_meV_per_magnetic_atom": -2.4}, {"order": "parallel spins (0.2 to 0.9 μB on Ti)", "energy_meV_per_magnetic_atom": 0}]}, "structure": {"cell": {"a": 14.121, "b": 4.703, "c": 7.251, "beta": 119.52}, "sites": [["Ti", "4i", 0.0863, 0, 0.4464], ["Ti", "4i", 0.18, 0, 0.8933], ["Ti", "4i", 0.3557, 0, 0.8129], ["Ti", "4i", 0.4678, 0, 0.2567], ["In", "2a", 0, 0, 0], ["Bi", "4i", 0.2915, 0, 0.3533]], "relaxed_in": "r²SCAN", "starting_structure": "a calculated one from the Alexandria database"}, "ground_state": {"method": "r²SCAN", "program": "dft", "energy_above_hull_meV_per_atom": 36}, "notes_on_the_results": {"notes": ["By their coarse meshes of k-points, the list's energies can be several meV off.", "Spins are opposed in all of the Ti3–Ti4 pairs at 2.78 Å and in none at 2.80 Å.", "This is the lowest state found from 43 collinear starts. The list's distances and energies, per Ti, are from rougher runs with fewer k-points, on the structure relaxed from parallel spins. With the two compared states relaxed and with the full k-points, this state lies 38 meV per Ti below parallel spins. The list leaves out further states, from +1.4 up."]}}